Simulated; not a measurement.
{"material": "amorphous SiO₂/largely crystalline HfO₂ with an oxide layer of 50% Al and 50% W", "family": "dipole layers between amorphous silica and largely crystalline hafnia", "design": {"dopant": "Al", "codopant": "W", "share": 50}, "added_cations_1e14_per_cm2": {"Al": 3.63, "W": 3.63}, "method": "Learned potentials made this structure. NEP89 quenched the two films, and PET-MAD relaxed them, and then, with every mass set to 25 u, melted the middle of the stack at 5000 K, held it at 3200 K for 4.5 ps, cooled it to 1400 K in 9 ps and then to 100 K, and relaxed it. r²SCAN at 500 eV (PAW, Γ point, dipole correction) then relaxed it for up to 12 steps, towards 0.12 eV/Å. Atoms tagged 0 stayed where the potentials put them, and those tagged 2 moved as one body. The undoped stacks' and crystalline oxides' values were calculated beforehand in the DFT code, with the same PAW files. A threshold shift is the vacuum step of a blank, which is the same stack with a layer of HfO₂, less this stack's.", "check_against_measurements": "This method missed its check: for six elements, differences between mean shifts were 0.32 V off, where 0.25 was allowed and predicting no change gives 0.44. That supports a large change's direction, and not its size. The other quantities are unchecked. Measured with Al alone, in other stacks: +40 mV for each 10¹⁴/cm² (Suarez-Segovia et al., IEEE Electron Device Letters), and +0.12 V for 0.56 nm of its oxide (Zheng et al., IEEE Transactions on Electron Devices, 2022). No measured shift was compared for W.", "limits": "There is no silicon channel, gate metal or fixed charge, and the layer was put at the interface by hand. The potentials have no explicit long-range electrostatics. PET-MAD's energies favour large dipoles more than r²SCAN's do, so it probably exaggerates differences between layers. The slab's free faces can set its gap. The melt's height is fixed by an assumed volume for each oxide, which the added thickness mostly repeats.", "note": "This is one small glass. Its step scatters from glass to glass by 0.6 to 1.2 V, depending on the layer, so only the mean of many is a prediction. A state's shares are as the DFT code divides it among the atoms, and another division would give other shares.", "zero_of_the_shifts": "The blank only adds HfO₂ to HfO₂, which should shift nothing, yet its vacuum step lies 0.26 ± 0.05 V from that of the stack with no layer, for an unknown cause. So the zero of these shifts is unsure by about that much, and those from the blank were mostly more negative than the measured ones.", "threshold_shift_of_all_cells_V": {"mean": 0.095, "standard_error": 0.073, "cells": 124, "mean_from_the_stack_with_no_layer": 0.362}, "r2SCAN": {"vacuum_step_hafnia_less_silica_eV": -0.861, "slab_gap_eV": 2.82, "highest_filled_state_shares": {"O": 0.94, "Si": 0.0, "Hf": 0.06, "W": 0.0, "Al": 0.0}, "lowest_empty_state_shares": {"O": 0.37, "Si": 0.0, "Hf": 0.11, "W": 0.52, "Al": 0.0}, "threshold_shift_V": -0.31, "largest_force_left_eV_per_angstrom": 0.388, "dopants": {"Al": {"effective_coordination_number": 3.82, "oxygen_bond_angstrom": 1.76, "share_of_its_oxygens_on_Si": 0.31, "share_of_its_oxygens_on_Hf": 0.23}, "W": {"effective_coordination_number": 4.56, "oxygen_bond_angstrom": 1.836, "share_of_its_oxygens_on_Si": 0.05, "share_of_its_oxygens_on_Hf": 0.7}}, "Si_O_Si_bridges": 46, "oxygens_on_one_Si": 4, "O_O_bonds": 0}, "structure_from_the_learned_potentials": {"cell_angstrom": [10.5, 10.5, 30.0], "elements": "O O O O O Si Si O O O O O O O Si O O Si O O O Si Si Si Si O O Si O O O Si O Si O O O O O O O Si O O O Si O Si O O Si Si O O Si O Si O O Si Si O O O Si O Si O O Si O Si Hf Hf Hf Hf Hf O O O O Hf O O Hf O Hf Hf Hf O O O O Hf O Hf O O O O O O O O O O O O O O O Hf Hf O Hf O Hf O O O Hf O Hf O O O O Hf O Hf O Hf Hf Hf O O O O O O O O O Hf O W O Al O O W O O O O O Al O O W O O O W Al Al O O O O", "tags": "11101111001111100001111010001011000001101101100001000001001011000110000121212121212221212211122211122221221121121221221211112211111121221221221111111111111111111111111111", "positions_angstrom": [[3.269, 8.781, 12.772], [2.316, 7.578, 10.652], [2.476, 4.611, 10.106], [6.349, 4.383, 5.965], [6.814, 8.996, 9.452], [3.172, 7.296, 12.031], [2.871, 3.195, 10.828], [4.681, 6.923, 11.571], [3.03, 7.819, 6.317], [0.044, 4.913, 8.696], [0.081, 0.259, 10.149], [8.314, 3.571, 12.465], [7.187, 10.214, 11.769], [6.293, 4.917, 11.652], [3.12, 10.196, 11.982], [4.617, 9.996, 6.486], [5.6, 1.878, 5.971], [1.66, 4.864, 8.752], [2.139, 3.711, 7.72], [2.454, 6.26, 12.97], [7.246, 7.55, 11.638], [6.809, 3.395, 11.646], [2.466, 8.779, 9.586], [7.954, 4.515, 6.229], [6.144, 6.441, 11.108], [3.749, 8.804, 8.666], [10.024, 2.492, 7.651], [2.183, 3.877, 6.099], [6.696, 2.849, 10.108], [4.959, 3.397, 8.045], [1.605, 2.249, 10.472], [9.783, 3.371, 11.686], [3.728, 3.622, 5.669], [8.817, 10.15, 6.366], [9.662, 0.844, 5.634], [1.021, 2.878, 5.503], [1.15, 9.013, 8.664], [6.262, 2.179, 12.546], [6.363, 6.435, 9.489], [2.187, 6.271, 8.157], [0.284, 4.491, 12.168], [6.058, 0.563, 12.648], [5.723, 0.973, 8.444], [9.199, 8.756, 10.244], [2.775, 10.116, 10.419], [6.803, 7.678, 8.516], [1.872, 5.429, 5.69], [10.202, 9.527, 9.148], [5.679, 7.827, 7.347], [4.549, 0.384, 12.098], [5.149, 3.364, 6.417], [10.038, 2.383, 6.023], [9.385, 9.998, 7.867], [8.171, 4.303, 7.845], [5.798, 0.552, 6.862], [4.17, 2.436, 10.241], [9.48, 3.697, 8.593], [8.848, 3.365, 5.483], [10.176, 1.877, 12.17], [4.233, 8.568, 7.152], [7.665, 8.933, 10.848], [9.29, 3.296, 10.14], [7.244, 10.468, 6.482], [8.555, 5.945, 5.713], [9.135, 7.288, 6.432], [2.981, 3.516, 12.375], [5.406, 2.382, 9.216], [8.223, 7.359, 7.791], [0.26, 7.228, 6.61], [1.817, 6.752, 6.645], [8.934, 8.699, 5.631], [0.809, 1.106, 11.293], [0.942, 1.281, 24.081], [5.257, 5.02, 20.398], [3.536, 3.031, 22.996], [10.452, 4.867, 20.338], [8.784, 6.531, 22.972], [2.691, 3.082, 17.2], [2.42, 4.78, 22.7], [6.247, 7.842, 18.161], [7.665, 4.782, 22.688], [2.409, 2.872, 19.276], [4.907, 3.035, 24.469], [7.349, 10.025, 24.506], [6.201, 1.279, 24.092], [1.041, 6.626, 20.6], [3.537, 6.533, 22.993], [10.215, 8.261, 20.42], [8.782, 10.031, 22.972], [2.093, 3.028, 24.517], [2.411, 9.884, 17.137], [3.798, 3.163, 20.782], [8.953, 8.274, 18.925], [6.202, 4.781, 24.089], [10.151, 3.03, 24.448], [0.946, 4.778, 24.083], [0.371, 1.915, 16.129], [7.445, 9.681, 16.164], [6.778, 4.377, 14.595], [4.946, 1.287, 22.51], [4.947, 8.281, 22.509], [7.35, 6.531, 24.503], [2.092, 6.531, 24.509], [1.107, 9.892, 20.636], [7.666, 8.28, 22.685], [10.194, 1.284, 22.491], [2.824, 1.319, 14.832], [8.965, 2.791, 20.492], [10.194, 8.285, 22.493], [0.967, 3.025, 20.706], [3.849, 10.04, 20.908], [6.203, 8.278, 24.087], [8.114, 8.154, 17.272], [7.35, 3.032, 24.505], [0.945, 8.282, 24.08], [3.727, 6.411, 20.913], [3.535, 10.034, 22.992], [4.906, 10.034, 24.464], [9.488, 4.526, 18.446], [2.091, 10.032, 24.513], [2.53, 10.069, 19.238], [6.825, 4.357, 17.635], [5.187, 1.288, 20.423], [9.113, 10.109, 20.878], [10.152, 6.532, 24.447], [4.906, 6.532, 24.469], [6.263, 3.092, 20.007], [5.431, 8.426, 20.407], [8.201, 6.338, 16.481], [2.541, 6.589, 19.274], [1.208, 1.226, 18.926], [7.838, 3.155, 18.711], [8.783, 3.032, 22.973], [10.387, 1.171, 20.492], [2.418, 1.283, 22.698], [10.194, 4.779, 22.495], [9.139, 6.427, 20.897], [2.421, 8.285, 22.699], [4.944, 4.786, 22.51], [6.303, 10.184, 20.127], [10.15, 10.037, 24.446], [7.665, 1.28, 22.694], [5.364, 6.077, 16.084], [3.501, 10.053, 15.522], [7.816, 1.813, 14.865], [1.128, 8.14, 16.655], [5.963, 0.12, 14.197], [1.824, 4.662, 13.015], [3.793, 1.239, 19.011], [4.438, 5.695, 18.629], [4.718, 7.196, 17.271], [7.461, 1.558, 17.53], [9.34, 4.117, 15.506], [1.628, 4.081, 14.683], [1.758, 0.446, 12.463], [4.713, 8.574, 16.096], [8.201, 3.484, 14.385], [5.03, 0.809, 16.412], [3.913, 8.344, 19.018], [6.778, 0.806, 15.95], [10.027, 8.893, 16.51], [1.235, 8.264, 18.654], [0.439, 6.445, 16.601], [1.864, 2.608, 15.688], [9.633, 5.229, 16.765], [6.852, 5.146, 16.091], [1.695, 4.788, 19.03], [6.322, 6.613, 20.573], [1.956, 8.594, 15.125], [2.848, 7.003, 17.152]]}, "structure_after_r2SCAN": {"cell_angstrom": [10.5, 10.5, 30.0], "elements": "O O O O O Si Si O O O O O O O Si O O Si O O O Si Si Si Si O O Si O O O Si O Si O O O O O O O Si O O O Si O Si O O Si Si O O Si O Si O O Si Si O O O Si O Si O O Si O Si Hf Hf Hf Hf Hf O O O O Hf O O Hf O Hf Hf Hf O O O O Hf O Hf O O O O O O O O O O O O O O O Hf Hf O Hf O Hf O O O Hf O Hf O O O O Hf O Hf O Hf Hf Hf O O O O O O O O O Hf O W O Al O O W O O O O O Al O O W O O O W Al Al O O O O", "tags": "11101111001111100001111010001011000001101101100001000001001011000110000121212121212221212211122211122221221121121221221211112211111121221221221111111111111111111111111111", "positions_angstrom": [[3.306, 8.834, 12.787], [2.354, 7.596, 10.675], [2.491, 4.626, 10.096], [6.349, 4.383, 5.965], [6.83, 8.988, 9.456], [3.205, 7.309, 12.049], [2.857, 3.185, 10.776], [4.722, 6.95, 11.605], [3.03, 7.819, 6.317], [0.044, 4.913, 8.696], [0.04, 0.272, 10.143], [8.283, 3.497, 12.52], [7.258, 10.219, 11.729], [6.326, 4.911, 11.694], [3.144, 10.245, 11.94], [4.617, 9.996, 6.486], [5.6, 1.878, 5.971], [1.66, 4.864, 8.752], [2.139, 3.711, 7.72], [2.509, 6.225, 12.95], [7.285, 7.536, 11.634], [6.808, 3.364, 11.666], [2.464, 8.776, 9.581], [7.954, 4.515, 6.229], [6.169, 6.436, 11.121], [3.749, 8.804, 8.666], [10.024, 2.492, 7.651], [2.183, 3.877, 6.099], [6.668, 2.842, 10.125], [4.959, 3.397, 8.045], [1.574, 2.268, 10.4], [9.759, 3.401, 11.714], [3.728, 3.622, 5.669], [8.817, 10.15, 6.366], [9.662, 0.844, 5.634], [1.021, 2.878, 5.503], [1.15, 9.013, 8.664], [6.241, 2.141, 12.557], [6.359, 6.435, 9.499], [2.187, 6.271, 8.157], [0.291, 4.506, 12.171], [6.074, 0.512, 12.574], [5.723, 0.973, 8.444], [9.227, 8.721, 10.231], [2.743, 10.118, 10.399], [6.803, 7.678, 8.516], [1.872, 5.429, 5.69], [10.202, 9.527, 9.148], [5.679, 7.827, 7.347], [4.618, 0.338, 11.907], [5.149, 3.364, 6.417], [10.038, 2.383, 6.023], [9.385, 9.998, 7.867], [8.171, 4.303, 7.845], [5.798, 0.552, 6.862], [4.136, 2.406, 10.197], [9.48, 3.697, 8.593], [8.848, 3.365, 5.483], [10.19, 1.906, 12.157], [4.233, 8.568, 7.152], [7.704, 8.917, 10.838], [9.262, 3.34, 10.157], [7.244, 10.468, 6.482], [8.555, 5.945, 5.713], [9.135, 7.288, 6.432], [2.994, 3.476, 12.322], [5.395, 2.375, 9.211], [8.223, 7.359, 7.791], [0.26, 7.228, 6.61], [1.817, 6.752, 6.645], [8.934, 8.699, 5.631], [0.796, 1.136, 11.253], [1.085, 0.85, 23.805], [5.43, 4.573, 19.995], [3.679, 2.6, 22.72], [10.596, 4.448, 20.09], [8.928, 6.1, 22.697], [2.909, 2.68, 16.962], [2.563, 4.348, 22.425], [6.301, 7.42, 17.807], [7.808, 4.351, 22.412], [2.538, 2.464, 19.025], [5.05, 2.604, 24.194], [7.492, 9.594, 24.23], [6.344, 0.848, 23.816], [1.174, 6.218, 20.36], [3.68, 6.102, 22.717], [10.317, 7.831, 20.135], [8.926, 9.6, 22.696], [2.236, 2.597, 24.241], [2.529, 9.453, 16.861], [3.924, 2.784, 20.482], [9.011, 7.804, 18.652], [6.345, 4.35, 23.814], [10.294, 2.599, 24.172], [1.089, 4.347, 23.807], [0.679, 1.505, 15.756], [7.475, 9.301, 16.021], [6.804, 3.319, 15.241], [5.089, 0.856, 22.235], [5.09, 7.85, 22.233], [7.493, 6.1, 24.228], [2.235, 6.1, 24.234], [1.24, 9.486, 20.38], [7.809, 7.849, 22.409], [10.336, 0.853, 22.215], [3.177, 1.024, 14.568], [9.108, 2.414, 20.317], [10.337, 7.854, 22.217], [1.1, 2.582, 20.446], [3.955, 9.57, 20.631], [6.346, 7.847, 23.812], [8.219, 7.677, 17.001], [7.493, 2.601, 24.23], [1.088, 7.851, 23.805], [3.887, 6.047, 20.606], [3.678, 9.603, 22.716], [5.049, 9.603, 24.188], [9.587, 4.052, 18.191], [2.234, 9.6, 24.238], [2.65, 9.661, 18.953], [6.754, 4.149, 18.068], [5.309, 0.792, 20.173], [9.245, 9.68, 20.582], [10.295, 6.101, 24.171], [5.049, 6.101, 24.193], [6.43, 2.516, 19.949], [5.492, 7.943, 20.136], [8.217, 5.762, 16.386], [2.634, 6.185, 19.0], [1.332, 0.811, 18.636], [7.972, 2.732, 18.658], [8.926, 2.6, 22.697], [10.554, 0.709, 20.224], [2.561, 0.852, 22.422], [10.337, 4.348, 22.219], [9.273, 5.993, 20.605], [2.564, 7.853, 22.424], [5.087, 4.354, 22.234], [6.398, 9.689, 19.835], [10.293, 9.606, 24.17], [7.808, 0.849, 22.419], [5.464, 5.572, 15.875], [3.658, 9.68, 15.237], [8.095, 1.134, 14.564], [1.188, 7.8, 16.406], [5.873, -0.056, 14.069], [1.853, 4.621, 13.007], [3.898, 0.812, 18.773], [4.456, 5.31, 18.313], [4.757, 6.813, 16.936], [7.6, 1.281, 17.31], [9.545, 3.701, 15.232], [1.794, 3.857, 14.6], [1.778, 0.501, 12.407], [4.791, 8.071, 15.629], [8.279, 2.9, 14.433], [5.159, 0.26, 16.348], [4.011, 7.93, 18.67], [6.886, 0.444, 15.793], [10.071, 8.54, 16.269], [1.303, 7.879, 18.408], [0.457, 6.099, 16.373], [2.146, 2.285, 15.406], [9.766, 4.786, 16.525], [6.816, 4.596, 16.368], [1.784, 4.376, 18.765], [6.447, 6.18, 20.285], [1.964, 8.28, 14.872], [2.889, 6.628, 16.838]]}, "run_times": ["melt and quench of 2 cells with the learned potential PET-MAD, 64 runs (170 atoms): 2,884 to 5,459 s each on 4 vCPUs (AMD EPYC).", "r²SCAN relaxation, 127 runs (170 atoms): 126 to 1,342 s each on 16 vCPUs (AMD EPYC, Intel Xeon).", "HSE06 single point, 4 runs (170 atoms): 478 to 1,537 s each on 16 vCPUs (AMD EPYC, Intel Xeon)."]}